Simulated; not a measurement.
{"formula": "La4PdIn3", "space_group": "P4/mmm", "property": "relaxed structure and formation energy", "method": {"name": "r²SCAN", "program": "dft", "known_error": "On alloys and other crystals with few anions or none in our tests, it missed measured formation enthalpies by 0.05 eV per atom and volumes by 1.5% on average. Its competing phases and elements may have used any of our builds. Put on one zero, their energies agreed within 0.13 meV per atom in nine of ten, but about one magnetic run in fifty ended in another state."}, "notes": ["A learned potential took the relaxation's first steps, and DFT finished it. No distortion of lower symmetry was looked for, except any that an order of spins or orbitals brings, so the crystal may be unstable against one.", "The hull is built from a list of measured and predicted phases of these elements, in the same method. Most of those were relaxed by a learned potential and then loosely by DFT, which in a few left the potential's cell as it was.", "In our tests the cohesive energies of 22 transition metals missed by 0.4 eV per atom on average, and a compound carries its elements' errors in proportion.", "The states at the Fermi level are averaged over about 0.1 eV.", "A label such as La1 counts that element's sites, in the structure's order.", "The formation energy is relative to double hcp La, fcc Pd (ferromagnetic in r²SCAN, unlike the real metal; the moments lower that metal by about 10 meV per Pd atom) and tetragonal In.", "Our list of phases has no other structure of this formula, so none was compared."], "values": {"formation_energy_eV_per_atom": -0.664, "energy_above_hull_meV_per_atom": 54, "cohesive_energy_eV_per_atom": 4.04, "band_gap_eV": 0.0, "states_at_fermi_level_per_eV_per_atom": 0.71, "unenhanced_sommerfeld_coefficient_mJ_per_K2_per_mol_of_atoms": 1.68, "density_g_per_cm3": 7.14, "volume_Å3_per_atom": 29.25, "magnetic_order": "none", "dimensions_of_bonding": 3, "is_polar": false, "nearest_neighbours_Å": {"La–Pd": 3.17, "La–In": 3.44}, "neighbours": {"La1": "4 Pd at 3.17 Å, 4 In at 3.47 Å and 5 La (1 at 3.57 and 4 at 3.70 Å)", "La2": "8 In (4 at 3.44 and 4 at 3.45 Å) and 4 La at 3.70 Å [cuboctahedron]", "Pd": "8 La at 3.17 Å [cube]", "In1": "8 La at 3.45 Å and 4 In at 3.70 Å [cuboctahedron]", "In2": "8 La (4 at 3.44 and 4 at 3.47 Å) and 4 In at 3.70 Å"}, "shortest_distances_of_other_pairs_Å": {"Pd–Pd": 3.7}, "lowest_mixture_of_other_formulas": [{"formula": "La11Pd4In9", "space_group": "Cmmm", "share_of_atoms": 0.75, "formation_energy_eV_per_atom": -0.775, "structure_is_from": "OQMD"}, {"formula": "La5In3", "space_group": "I4/mcm", "share_of_atoms": 0.25, "formation_energy_eV_per_atom": -0.547, "structure_is_by_analogy": true}], "energy_above_that_mixture_meV_per_atom": 54}, "structure": {"cell": {"a": 3.699, "c": 17.102}, "sites": [["La", "2g", 0, 0, 0.1044], ["La", "2g", 0, 0, 0.3682], ["Pd", "1c", 0.5, 0.5, 0], ["In", "1d", 0.5, 0.5, 0.5], ["In", "2h", 0.5, 0.5, 0.2373]], "relaxed_in": "r²SCAN", "before_relaxation": {"source": "a calculated one from the Alexandria database", "space_group": "P4/mmm", "cell": {"a": 3.712, "c": 16.976}, "sites": [["La", "2g", 0, 0, 0.1055], ["La", "2g", 0, 0, 0.3683], ["Pd", "1c", 0.5, 0.5, 0], ["In", "1d", 0.5, 0.5, 0.5], ["In", "2h", 0.5, 0.5, 0.2381]]}}, "notes_on_the_results": {"notes": ["No lower state came from starting with parallel or opposed spins. The first, coarse run had moments, which died in the relaxation."]}, "run_times": {"relaxation_and_ground_state": ["The learned potential PET-MAD, first guess at the structure, which DFT may not use (8 atoms): 17 s on 4 vCPUs (AMD EPYC).", "r²SCAN single point, 11 runs: from 8 s (8 atoms, 128 k-points, light settings) to 61 s (8 atoms, 50 k-points, spin-polarised) on 4 vCPUs (AMD EPYC), summing to 4.4 min.", "r²SCAN single point, 2 runs (16 atoms, spin-polarised, light settings): 21 s (64 k-points) and 22 s (98 k-points) on 16 vCPUs (AMD EPYC).", "r²SCAN relaxation, 2 runs (8 atoms, 256 k-points, spin-polarised, 6 steps): 24 to 25 s each on 16 vCPUs (AMD EPYC).", "r²SCAN single point with band energies (8 atoms, 256 k-points, bands at 124 k-points): 9 s on 16 vCPUs (AMD EPYC).", "Together these used 46 vCPU-minutes."]}}